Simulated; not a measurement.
{"formula": "Mg3N2", "space_group": "C2/m", "property": "effective masses", "method": {"name": "r²SCAN without spin–orbit coupling or phonons, as the bare bands' conductivity masses, averaged over each edge's carriers at 300 K", "program": "The DFT code and BoltzTraP2 26.3.1", "known_error": "In our tests against HSE06 with spin–orbit coupling, r²SCAN's mean masses were 8% off for the electrons of 12 semiconductors and 13% off for the holes of nine, which were mostly too light."}, "notes": ["A carrier's mass is the harmonic mean over directions.", "The distance to the next band is the least at one k-point, among the states within 0.1 eV of the edge.", "The remaining notes are on the crystal's structure and ground state.", "The gap in r²SCAN is typically 20 to 30% too narrow, by our tests."], "caution": "The crystal's structure or ground state is in some doubt; see the notes after the results.", "structure": {"cell": {"a": 13.246, "b": 3.284, "c": 8.076, "beta": 100.74}, "sites": [["Mg", "2a", 0, 0, 0], ["Mg", "4i", 0.0353, 0, 0.6647], ["Mg", "4i", 0.2901, 0, 0.3782], ["Mg", "4i", 0.3277, 0, 0.0306], ["Mg", "4i", 0.3771, 0, 0.7188], ["N", "4i", 0.1358, 0, 0.4873], ["N", "4i", 0.1896, 0, 0.1371], ["N", "4i", 0.4677, 0, 0.182]], "relaxed_in": "r²SCAN", "starting_structure": "a calculated one from the Alexandria database"}, "values": {"electron_mass_mₑ": 0.21, "electron_masses_by_direction_mₑ": {"at 2° from a": 0.19, "at 2° from the normal to the ab plane": 0.22, "along b": 0.23}, "electron_density_of_states_mass_mₑ": 0.21, "effective_density_of_conduction_states_at_300_K_per_cm3": 2.4e+18, "conduction_bottom_at": "Γ", "distance_to_the_next_conduction_band_eV": 1.58, "hole_mass_mₑ": 1.3, "hole_masses_by_direction_mₑ": {"at 20° from [10−1]": 0.67, "along b": 1.6, "at 8° from [101]": 7.3}, "hole_density_of_states_mass_mₑ": 4.3, "effective_density_of_valence_states_at_300_K_per_cm3": 2.2e+20, "valence_top_at": "Γ", "distance_to_the_next_valence_band_eV": 0.0}, "ground_state": {"method": "r²SCAN", "program": "dft", "energy_above_hull_meV_per_atom": 92, "magnetic_order": "none"}, "notes_on_the_results": {"notes": ["The remaining notes are on the crystal's structure and ground state.", "The crystal lies 92 meV per atom above another structure of this formula, one from the Materials Project in space group Ia-3."]}, "run_times": {"this_property": ["r²SCAN single point with band energies, 5 runs (15 atoms, 60 k-points): from 7 s (bands at 261 k-points) to 15 s (bands at 320 k-points) on 16 vCPUs (AMD EPYC), summing to 49 s.", "r²SCAN single point with band energies (15 atoms, 60 k-points, bands at 1 k-point): 8 s on 4 vCPUs (AMD EPYC).", "BoltzTraP2, band interpolation and Boltzmann transport (15 atoms, 7 bands, 620 irreducible k-points): 11 s on 4 vCPUs (AMD EPYC).", "Together these used 14 vCPU-minutes."]}}